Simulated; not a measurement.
{"formula": "ScZr2Ag", "space_group": "Cm", "property": "plasma frequency and Fermi velocity", "method": {"name": "r²SCAN", "program": "The DFT code and BoltzTraP2 26.3.1", "known_error": "In our tests on 28 metals, its plasma frequencies missed the measured ones by 13% in the median and were mostly too high, most of all in the magnets Fe and FeSn, at 1.7 and 2.6 times the measured."}, "notes": ["BoltzTraP2 interpolated the bands from 770 irreducible k-points. The sums over the Fermi surface are at 300 K, without spin–orbit coupling. The plasma frequency is Drude's, unscreened. All electrons are taken to have one mean free path λ, which isn't calculated. Correlations that make electrons heavier are left out."], "values": {"plasma_frequency_eV": 2.52, "rms_fermi_velocity_1e5_m_per_s": 2.61, "resistivity_times_mean_free_path_1e-16_ohm_m2": 22.2, "lowest_plasma_frequency_eV": 2.14, "highest_plasma_frequency_eV": 2.83, "resistivity_times_mean_free_path_along_best_axis_1e-16_ohm_m2": 17.2, "resistivity_times_mean_free_path_along_worst_axis_1e-16_ohm_m2": 29.0}, "structure": {"cell": {"a": 10.885, "b": 3.19, "c": 5.506, "beta": 114.8}, "sites": [["Sc", "2a", 0, 0, 0], ["Zr", "2a", 0.2193, 0, 0.6191], ["Zr", "2a", 0.4549, 0, 0.4699], ["Ag", "2a", 0.7301, 0, 0.0838]], "relaxed_in": "r²SCAN", "starting_structure": "a calculated one from the Alexandria database"}, "ground_state": {"method": "r²SCAN", "program": "dft", "energy_above_hull_meV_per_atom": 109, "magnetic_order": "none"}, "notes_on_the_results": {"notes": ["The plasma frequency is 2.83 eV along b, 2.56 at 10° from the normal to the ab plane and 2.14 at 10° from a, with a root mean square of 2.52. On their own k-mesh, these sums have 0.78 states per eV and atom at the Fermi level.", "The resistivity times λ is 17.2 × 10⁻¹⁶ Ω m² along b, 23.5 at 3° from c and 29.0 at 3° from the normal to the bc plane, with a harmonic mean of 22.2."]}, "run_times": {"this_property": ["r²SCAN single point with band energies, 2 runs (4 atoms, 512 k-points): 30 s (bands at 262 k-points) and 32 s (bands at 320 k-points) on 4 vCPUs (Intel Xeon).", "r²SCAN single point with band energies (4 atoms, 512 k-points, bands at 770 k-points): 19 s on 16 vCPUs (Intel Xeon).", "BoltzTraP2, band interpolation and Boltzmann transport, 2 runs (4 atoms, 4 bands): 4 s (262 irreducible k-points) and 6 s (770 irreducible k-points) on 4 vCPUs (AMD EPYC).", "Together these used 9.9 vCPU-minutes."]}}